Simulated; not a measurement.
{"formula": "MgZnPtO4", "space_group": "Imma", "property": "effective masses", "method": {"name": "r²SCAN without spin–orbit coupling or phonons, as the bare bands' conductivity masses, averaged over each edge's carriers at 300 K", "program": "The DFT code and BoltzTraP2 26.3.1", "known_error": "We have no test on the edges of a gap that may lie between d levels, whose masses depend strongly on the functional."}, "notes": ["A carrier's mass is the harmonic mean over directions.", "The distance to the next band is the least at one k-point, among the states within 0.1 eV of the edge.", "Spin–orbit coupling on its heavy atoms can change the masses markedly.", "Coordinates of k are in the reciprocal axes of the conventional cell.", "The remaining notes are on the crystal's structure and ground state.", "The gap of an oxide of Zn, Cd, In or tetravalent Sn in r²SCAN is often half the real one."], "caution": "Some of these results are doubtful; see the notes after them.", "structure": {"cell": {"a": 5.913, "b": 6.125, "c": 8.488}, "sites": [["Mg", "4c", 0.25, 0.25, 0.25], ["Zn", "4e", 0, 0.25, 0.6479], ["Pt", "4a", 0, 0, 0], ["O", "8h", 0, 0.0215, 0.2384], ["O", "8i", 0.2263, 0.25, 0.0025]], "relaxed_in": "r²SCAN", "starting_structure": "a calculated one from the Alexandria database"}, "values": {"electron_mass_mₑ": 0.49, "electron_masses_by_direction_mₑ": {"along a": 0.45, "along c": 0.45, "along b": 0.61}, "electron_density_of_states_mass_mₑ": 0.49, "effective_density_of_conduction_states_at_300_K_per_cm3": 8.6e+18, "conduction_bottom_at": "zone-boundary point k = (0, 0, 1)", "distance_to_the_next_conduction_band_eV": 0.95, "hole_mass_mₑ": 1.8, "hole_masses_by_direction_mₑ": {"along c": 1.5, "along a": 1.6, "along b": 2.5}, "hole_density_of_states_mass_mₑ": 1.8, "effective_density_of_valence_states_at_300_K_per_cm3": 6e+19, "valence_top_at": "zone-boundary point k = (0, 0, 1)", "distance_to_the_next_valence_band_eV": 0.37}, "ground_state": {"method": "r²SCAN", "program": "dft", "energy_above_hull_meV_per_atom": 0, "magnetic_order": "none"}, "notes_on_the_results": {"notes": ["The gap of these bands, 1.36 eV, is well under HSE06's with spin–orbit coupling, 2.77, so their edges may be other states than the real ones, or have other shapes."]}, "run_times": {"this_property": ["r²SCAN single point with band energies, 2 runs (14 atoms, 4×4×4 k-mesh): 11 s (bands at 45 k-points) and 15 s (bands at 64 k-points) on 4 vCPUs (AMD EPYC).", "r²SCAN single point with band energies, 4 runs (14 atoms, 4×4×4 k-mesh): from 7 s to 9 s (both of those: bands at 320 k-points) on 16 vCPUs (AMD EPYC), summing to 33 s.", "BoltzTraP2, band interpolation and Boltzmann transport (14 atoms, 4 bands, 499 irreducible k-points): 21 s on 4 vCPUs (AMD EPYC).", "Together these used 12 vCPU-minutes."]}}